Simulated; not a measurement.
{"formula": "InVSbO6", "space_group": "C2/c", "property": "effective masses", "method": {"name": "r²SCAN+U without spin–orbit coupling or phonons, as the bare bands' conductivity masses, averaged over each edge's carriers at 300 K", "program": "The DFT code and BoltzTraP2 26.3.1"}, "notes": ["A carrier's mass is the harmonic mean over directions.", "The distance to the next band is the least at one k-point, among the states within 0.1 eV of the edge.", "A density-of-states mass is that of one band with both spins which would hold as many carriers.", "The moments are held in their order, which a real crystal may have lost at 300 K. Another order, even of nearly the same energy, can halve or double a heavy mass.", "These masses can depend strongly on the U, and with the same U two codes differed by a quarter in one of our tests. Real carriers in such a crystal may hop as small polarons, which are left out.", "Coordinates of k are in the reciprocal axes of the conventional cell.", "The remaining notes are on the crystal's structure and ground state.", "r²SCAN+U can choose the wrong magnetic order, or give one to a crystal that really has none.", "A U can give moments to a compound with one d electron that really has none, as it does the metal SrVO₃, and VO₂, whose ions really pair.", "With a U, an order of the d orbitals can distort a crystal far more than it really does."], "caution": "Some of these results are doubtful; see the notes after them.", "values": {"electron_mass_mₑ": 3.2, "electron_masses_by_direction_mₑ": {"at 3° from the normal to the bc plane": 1.8, "at 3° from c": 3.8, "along b": 9.7}, "electron_density_of_states_mass_mₑ": 3.4, "effective_density_of_conduction_states_at_300_K_per_cm3": 1.6e+20, "conduction_bottom_at": "zone-boundary point k = (0.5, 0.5, −0.5)", "distance_to_the_next_conduction_band_of_its_spin_eV": 0.04, "distance_to_the_conduction_bottom_of_the_other_spin_eV": 0.7, "hole_mass_mₑ": 6.0, "hole_masses_by_direction_mₑ": {"along b": 4.9, "at 18° from c": 5.0, "at 18° from the normal to the bc plane": 10}, "hole_density_of_states_mass_mₑ": 5.8, "effective_density_of_valence_states_at_300_K_per_cm3": 3.5e+20, "valence_top_at": "near k = (0.61, 0, −0.09)", "distance_to_the_next_valence_band_of_its_spin_eV": 0.0, "distance_to_the_valence_top_of_the_other_spin_eV": 1.12}, "structure": {"cell": {"a": 5.045, "b": 8.99, "c": 9.161, "beta": 90.78}, "sites": [["In", "4a", 0, 0, 0], ["V", "4e", 0, 0.3369, 0.25], ["Sb", "4e", 0, 0.6628, 0.25], ["O", "8f", 0.144, 0.4945, 0.1349], ["O", "8f", 0.1727, 0.1744, 0.1332], ["O", "8f", 0.1871, 0.1798, 0.6366]], "relaxed_in": "r²SCAN+U (U = 1 eV on V)", "starting_structure": "a calculated one from the Alexandria database"}, "ground_state": {"method": "r²SCAN+U", "program": "dft", "energy_above_hull_meV_per_atom": 52, "magnetic_order": "ferromagnetic", "kind_of_order_is_decided_in_this_method": false}, "notes_on_the_results": {"notes": ["The gap of these bands, 1.10 eV, is well under HSE06's, 2.67, but HSE06 can overstate the gaps of such compounds, so either may be the nearer.", "The remaining notes are on the crystal's structure and ground state.", "The crystal's relaxation began in space group P-31c with 18 atoms in the primitive cell, and didn't keep that symmetry.", "The magnetic order is undecided, since the lowest states are too close to rank with confidence.", "The gap depends on the order: in r²SCAN+U and on the same k-points, another state, with opposed spins and no net moment, has a gap that is 0.10 eV wider."], "on_the_method": {"known_error": "We have no test on magnets or on bands as narrow as its electrons' and holes', whose masses depend strongly on the functional and the U, and whose real carriers often hop as small polarons."}}, "run_times": {"this_property": ["r²SCAN+U single point with band energies, 6 runs (18 atoms, 240 k-points, spin-polarised): from 21 s (bands at 1 k-point) to 58 s (bands at 320 k-points) on 16 vCPUs (AMD EPYC), summing to 4.1 min.", "BoltzTraP2, band interpolation and Boltzmann transport (18 atoms, 6 bands, 463 irreducible k-points): 8 s on 4 vCPUs (AMD EPYC).", "Together these used 66 vCPU-minutes."]}}